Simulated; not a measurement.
{"title": "Ir dissolved in HfC", "series": ["Guests in HfC, between the sites", "Guests in HfC, on the C site", "Guests in HfC, on the Hf site", "Ir in conducting carbides, between the sites", "Ir in conducting carbides, on a metal's site", "Ir in conducting carbides, on a non-metal's site"], "method": "Plane-wave PAW DFT in our DFT code, in a neutral periodic cell of the ideal crystal, of fixed size, at 0 K, with no zero-point energy or spin–orbit coupling. The learned potentials PET-MAD-S 1.6 and PET-OMat-S 1.0 proposed starting structures, and give none of the values. r²SCAN relaxed them with quicker settings: a 2×2×2 k-mesh, a smearing of 0.2 eV, coarser grids, larger cores for a host's late metals, and plane waves that fade out around 390 eV. r²SCAN's energies are single points at those structures, on a 5×5×5 mesh (interpolated from a coarser one) with that cutoff at 570 eV and a search for lower electronic and magnetic states, and are extrapolated from a smearing of 0.1 eV to none. PBEsol, RPBE and optB86b-vdW gave single points on the coarse mesh, with spin only where r²SCAN has moments and with those structures stretched to each one's own lattice, and take r²SCAN's correction for the mesh.", "definitions": "A solution energy is that of putting one guest atom in the crystal, and is positive where that costs energy. The guest comes from face-centred cubic Ir. A removed host atom goes to a reservoir at either of two limits. Each is where the host meets that pure element (hexagonal close-packed Hf; diamond) or, if that comes first, where the other element's vacancies cost nothing. Each method has its own limits, which are named as in r²SCAN. These are outer bounds, which ignore antisites, the host's other compounds and any that the guest would form. A relaxation volume is by how much the defect would swell a free crystal, from the cell's pressure. The strain energy is roughly what that swelling would take off the solution energy, and hasn't been taken off. A route's highest saddle includes the making of any vacancy, and so is its activation energy in equilibrium, along its easiest direction. Routes and sites that aren't listed aren't compared, and may be lower.", "known_errors": "These solution energies haven't been checked against measurements. Interstitials' barriers in compounds haven't been checked against measurements. In compounds, activation energies were on average 51% off the measured ones, and 9 of 10 were too high. That misses our mark for the values. In tests, a final mesh 1.6 times as dense moved 9 solution energies by 0.03 eV on average (0.9% of their size, and 0.06 eV at most). Cells of twice the size moved 15 solution energies by 0.05 eV on average (1.4% of their size, and 0.19 eV at most). VASP in our DFT code's place moved 9 solution energies by 0.01 eV on average (0.3% of their size, and 0.03 eV at most).", "doubts": ["Some of these results are doubtful; see the notes after them."], "host": {"name": "HfC", "structure": "rock salt", "space_group": "Fm-3m (225)", "r²SCAN lattice constants, Å": [4.641, 4.641, 4.641], "r²SCAN bulk modulus, GPa": 245, "supercell": "128 sites, at least 13.13 Å from their images", "formation energy, eV per atom": {"r²SCAN": -1.14, "PBEsol": -1.0, "RPBE": -0.97, "optB86b-vdW": -1.05}, "r²SCAN mean Bader charges, e": {"Hf": 2.07, "C": -2.07}, "r²SCAN chemical potentials, in eV from the pure elements'": {"Hf-rich (where C vacancies cost nothing)": {"Hf": -0.84, "C": -1.44}, "C-rich": {"Hf": -2.28, "C": 0.0}}}, "sites": {"on the Hf site": {"solution energy, eV": {"against pure Hf": {"r²SCAN": 4.66, "PBEsol": 4.52, "RPBE": 4.38, "optB86b-vdW": 4.51}, "Hf-rich (where C vacancies cost nothing)": {"r²SCAN": 3.82, "PBEsol": 3.72, "RPBE": 3.55, "optB86b-vdW": 3.83}, "C-rich": {"r²SCAN": 2.38, "PBEsol": 2.51, "RPBE": 2.43, "optB86b-vdW": 2.41}}, "agreement": "r²SCAN, PBEsol, RPBE and optB86b-vdW put its value against pure Hf from 4.38 to 4.66 eV, a spread of 6% of r²SCAN's value.", "in r²SCAN": {"guest's nearest atoms' distances, Å": {"C": [2.31, 2.31, 2.31, 2.32, 2.32, 2.32]}, "guest's Bader charge, e": 0.45, "guest's Bader volume, Å³": 15.8, "guest's moment, μB": 0.0, "relaxation volume, Å³": -5.0, "those distances in the perfect crystal, Å": {"C": [2.32, 2.32, 2.32, 2.32, 2.32, 2.32]}, "guest's distance from the site, Å": 0.0, "largest move of a host atom, Å": 0.03, "strain energy of the fixed cell, eV": 0.01, "atoms around the guest (x y z from it, Å)": "C -2.31 0.00 0.00; C 0.00 -2.31 0.00; C 0.00 0.00 -2.31; C 0.00 0.00 2.32; C 0.00 2.32 0.00; C 2.32 0.00 0.00; Hf -2.30 -2.30 0.00; Hf -2.30 0.00 -2.30; Hf 0.00 -2.30 -2.30; Hf -2.30 0.00 2.31; Hf 0.00 -2.30 2.31; Hf -2.30 2.31 0.00; Hf 2.31 -2.30 0.00; Hf 0.00 2.31 -2.30; Hf 2.31 0.00 -2.30; Hf 0.00 2.31 2.31; Hf 2.31 2.31 0.00; Hf 2.31 0.00 2.31"}}, "on the C site": {"solution energy, eV": {"against pure C": {"r²SCAN": 5.5, "PBEsol": 5.7, "RPBE": 5.27, "optB86b-vdW": 5.51}, "Hf-rich (where C vacancies cost nothing)": {"r²SCAN": 4.06, "PBEsol": 4.48, "RPBE": 4.15, "optB86b-vdW": 4.09}, "C-rich": {"r²SCAN": 5.5, "PBEsol": 5.7, "RPBE": 5.27, "optB86b-vdW": 5.51}}, "agreement": "r²SCAN, PBEsol, RPBE and optB86b-vdW put its value against pure C from 5.27 to 5.70 eV, a spread of 8% of r²SCAN's value.", "in r²SCAN": {"guest's nearest atoms' distances, Å": {"Hf": [2.5, 2.5, 2.5, 2.5, 2.5, 2.5]}, "guest's Bader charge, e": -1.66, "guest's Bader volume, Å³": 20.8, "guest's moment, μB": 0.0, "relaxation volume, Å³": 17.0, "those distances in the perfect crystal, Å": {"Hf": [2.32, 2.32, 2.32, 2.32, 2.32, 2.32]}, "guest's distance from the site, Å": 0.02, "largest move of a host atom, Å": 0.19, "strain energy of the fixed cell, eV": 0.14, "atoms around the guest (x y z from it, Å)": "Hf -2.50 0.00 0.01; Hf 0.01 0.00 -2.50; Hf 0.01 -2.50 0.01; Hf 0.01 2.50 0.02; Hf 2.50 0.01 0.02; Hf 0.01 0.01 2.50; C -2.33 0.00 -2.33; C 0.01 -2.34 -2.33; C -2.33 -2.34 0.01; C 0.01 2.35 -2.33; C -2.33 2.35 0.01; C 2.35 0.01 -2.33; C -2.33 0.00 2.35; C 2.35 -2.34 0.01; C 0.01 -2.34 2.35; C 2.35 2.35 0.01; C 0.01 2.35 2.35; C 2.35 0.00 2.35"}}, "added, as an interstitial": {"solution energy, eV": {"r²SCAN": 8.11, "PBEsol": 8.02, "RPBE": 7.68, "optB86b-vdW": 8.03}, "agreement": "r²SCAN, PBEsol, RPBE and optB86b-vdW put it from 7.68 to 8.11 eV, a spread of 5% of r²SCAN's value.", "in r²SCAN": {"form": "The guest is on a site of C, 0.16 Å from its centre. An atom of C (2.1 Å from the guest) lies off the sites, 1.52 Å from an atom of C.", "guest's nearest atoms' distances, Å": {"C": [2.06], "Hf": [2.53, 2.53, 2.53, 2.53, 2.56, 2.6]}, "guest's Bader charge, e": -1.33, "guest's Bader volume, Å³": 19.5, "guest's moment, μB": 0.0, "relaxation volume, Å³": 23.3, "atoms around the guest (x y z from it, Å)": "C 1.03 1.46 1.03; Hf -2.52 -0.17 0.00; Hf 0.00 -0.17 -2.52; Hf 0.04 -0.25 2.51; Hf 2.52 -0.25 0.04; Hf -0.26 2.53 -0.26; Hf 0.01 -2.60 0.01; C 0.16 2.12 2.10; C 2.10 2.12 0.16; C -2.41 2.21 -0.02; C -0.02 2.21 -2.41; C -2.33 -0.16 2.33; C 2.33 -0.16 -2.33; C -2.33 -0.15 -2.33; C -2.34 -2.49 0.01; C 0.01 -2.49 -2.34; C 0.01 -2.50 2.35; C 2.42 -0.22 2.42; C 2.35 -2.50 0.01", "strain energy of the fixed cell, eV": 0.26}}}, "compared": {"Hf-rich (where C vacancies cost nothing)": {"lowest of these sites": {"r²SCAN": "Hf site", "PBEsol": "Hf site", "RPBE": "Hf site", "optB86b-vdW": "Hf site"}, "each route's highest saddle over the guest on its lowest site, or in a pair with a vacancy where that lies lower, eV": {"as an interstitial": {"r²SCAN": 6.18, "PBEsol": 6.23, "RPBE": 5.9, "optB86b-vdW": 6.12}, "by Hf vacancies": {"r²SCAN": 12.64, "PBEsol": 12.4, "RPBE": 11.3, "optB86b-vdW": 12.64}, "by C vacancies": {"r²SCAN": 3.33, "PBEsol": 3.4, "RPBE": 3.21, "optB86b-vdW": 3.22}}, "such a pair's depth under the lowest site, with its vacancy paid for and with no clusters, eV": {"on C sites": {"r²SCAN": 0.11, "PBEsol": -0.35, "RPBE": -0.24, "optB86b-vdW": 0.11}}, "lowest of these routes": {"r²SCAN": "by C vacancies", "PBEsol": "by C vacancies", "RPBE": "by C vacancies", "optB86b-vdW": "by C vacancies"}}, "C-rich": {"lowest of these sites": {"r²SCAN": "Hf site", "PBEsol": "Hf site", "RPBE": "Hf site", "optB86b-vdW": "Hf site"}, "each route's highest saddle over the guest on its lowest site, eV": {"as an interstitial": {"r²SCAN": 7.52, "PBEsol": 7.45, "RPBE": 7.02, "optB86b-vdW": 7.43}, "by Hf vacancies": {"r²SCAN": 11.09, "PBEsol": 11.19, "RPBE": 10.18, "optB86b-vdW": 11.11}, "by C vacancies": {"r²SCAN": 7.56, "PBEsol": 7.05, "RPBE": 6.57, "optB86b-vdW": 7.35}}, "lowest of these routes": {"r²SCAN": "as an interstitial", "PBEsol": "by C vacancies", "RPBE": "by C vacancies", "optB86b-vdW": "by C vacancies"}}}, "notes_on_the_results": {"doubts": ["The route by Hf vacancies has doubts, which its own record lists.", "The route by C vacancies has doubts, which its own record lists."]}, "run_times": ["r²SCAN relaxation of the perfect supercell, in our DFT code (128 atoms): 133 s on 16 vCPUs (AMD EPYC).", "r²SCAN single points at the full cutoff, on the fine mesh with a search for lower electronic states, and on the coarse mesh, in our DFT code, 6 runs (128 to 129 atoms): 48 to 63 s each on one H100.", "single points in PBEsol, RPBE, optB86b-vdW, in our DFT code, 4 runs (128 to 129 atoms): 12 to 33 s each on one H100.", "relaxations of a reference crystal or molecule in each functional, in our DFT code, 8 runs (1 to 8 atoms): 8 to 38 s each on 8 vCPUs (AMD EPYC, AMD EPYC 9755).", "a search for single sites' forms with the learned potential PET-OMat-S 1.0, which only proposes structures, 2 runs (128 atoms): 69 to 83 s each on 4 vCPUs (AMD EPYC).", "r²SCAN relaxations of one site, in our DFT code, 2 runs (128 atoms): 343 to 467 s each on 8 vCPUs (AMD EPYC 9755).", "a search for forms and paths with the learned potential PET-OMat-S 1.0, which only proposes structures (129 atoms): 858 s on 8 vCPUs (AMD EPYC).", "a stretch of the search for the lowest path, which is many r²SCAN relaxations and elastic bands, in our DFT code (129 atoms): 319 s on one H100."]}